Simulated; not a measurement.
{"formula": "SiS2", "space_group": "Ibam", "property": "point defect", "of": {"defect": "S on Si's site"}, "method": {"name": "r²SCAN+rVV10 supercell at one k-point, searched from several starting structures in PBEsol, corrected for its size, and set against HSE06's band edges", "program": "VASP 6.6.1, with our DFT code for the band edges and the permittivity, and pydefect 0.10.1 for the correction", "known_error": "This sort of defect wasn't checked systematically, but donors' levels deeper than 0.1 eV were 0.4 eV from measured ones on average, and anion vacancies' 0.6 eV; formation energies were 0.5 eV off for Schottky and Frenkel pairs, nearly all in halides, and a like calculation of neutral oxygen vacancies was 0.8 eV off."}, "notes": ["Charges from +2 to −2 were calculated, in a supercell of 48 atoms whose images lie 11.0 Å apart. There, at one mean-value k-point, away from Γ, VASP relaxed twelve defect structures with PBEsol, and then, with r²SCAN+rVV10, the best at each charge that the defect held. A relaxation stops, often at its first step in the second functional, once it is predicted to gain under 4 meV more in the first or 8 meV in the second, and that gain is counted. One that runs out of steps may have up to 50 meV left. The size correction (after Kumagai and Oba) uses a static permittivity of 3.7 to 7.7 by axis.", "Only the nearest neighbours are listed, so longer bonds may be left out.", "The remaining notes are on the crystal's structure and ground state.", "The crystal lies 7 meV per atom above another structure of this formula, one from the Materials Project in space group P2_1/c, whose strongest bonds, judged by their lengths, form layers.", "A real form can lie above another if it is made at high pressure or temperature. DFT can also misrank two forms, as r²SCAN puts rutile above anatase, and hcp Co above bcc.", "The gap in r²SCAN+rVV10 is typically 20 to 30% too narrow, by our tests."], "caution": "Some of these results are doubtful; see the notes after them.", "values": {"stable_charges": null, "transition_levels": null, "formation_energy_with_fermi_level_at_valence_band_top_eV": null, "formation_energy_with_fermi_level_in_mid_gap_eV": null}, "structure": {"cell": {"a": 5.537, "b": 9.543, "c": 5.524}, "sites": [["Si", "4a", 0, 0, 0.25], ["S", "8j", 0.211, 0.1184, 0]], "relaxed_in": "r²SCAN+rVV10", "starting_structure": "a measured one from the Crystallography Open Database"}, "ground_state": {"method": "r²SCAN+rVV10", "program": "our DFT code", "energy_above_hull_meV_per_atom": 7, "magnetic_order": "none"}, "notes_on_the_results": {"notes": ["The band edges are HSE06's, by our DFT code, 3.8 eV apart. Aligned by the mean electrostatic potential, HSE06's valence-band top lies 0.45 eV below r²SCAN+rVV10's, and its conduction-band bottom 0.29 eV above r²SCAN+rVV10's, whose gap is 3.10 eV with the supercell's settings. Unless it is said below, a deep level stays put while those edges move, so its depth changes by that edge's shift.", "The defect's levels aren't settled, since at a charge of +2 the whole cell rearranged. Started from the same rearrangement, the perfect supercell gains nothing that matters in PBEsol, so the rearrangement is the defect's own, and reaches too far for this cell.", "The study goes on without counting those runs of the defect, so none of the numbers below is settled. That leaves no calculated state at a charge of +2, though one there may be stable. It may lie far lower, so any formation energy below may be far too high, and any charge beyond those that were calculated is a guess. As the Fermi level rises through the gap, the defect's charge goes from +1 to 0, then −1, then −2. (+1/0) lies 0.40 eV above the valence-band top and 3.44 eV below the conduction-band bottom. (0/−1) lies 2.06 eV above the valence-band top and 1.78 eV below the conduction-band bottom. (−1/−2) lies 2.66 eV above the valence-band top and 1.18 eV below the conduction-band bottom.", "At a charge of +1, with one unpaired electron and 59% of the atoms' spin on one S, it has 3 S at 2.03 to 2.10 Å, where Si had 4 S at 2.13 Å, and lies 0.3 Å off the site. At a charge of 0, it has 3 S at 2.05 to 2.18 Å, where Si had 4 S at 2.13 Å, and lies 0.4 Å off the site, and one S atom has moved 0.7 Å away from the defect's site. At a charge of −1, with one unpaired electron and 78% of the atoms' spin on two S, it has 2 S at 2.05 to 2.09 Å, where Si had 4 S at 2.13 Å, and lies 1.1 Å off the site, and 2 S atoms have moved 0.9 to 1.0 Å off their sites. At a charge of −2, it has 2 S at 2.05 to 2.11 Å, where Si had 4 S at 2.13 Å, and lies 1.3 Å off the site, and 3 S atoms have moved 0.8 to 1.0 Å off their sites.", "Formation energy, not settled: 2.30 eV with the Fermi level in mid-gap (1.90 eV at the valence-band top and −0.66 eV at the conduction-band bottom), under the conditions of growth that favour the defect most, with chemical potentials, counted from the elements at 0 K, of 0.00 eV for S and −2.24 eV for Si, in equilibrium with elemental S. Under the conditions that favour it least, it costs 3.36 eV more. Where the energy is below zero, the defect would form until it had moved the Fermi level.", "At a charge of −1 the defect can capture a hole from the valence-band top, which frees 2.06 eV. Its luminescence isn't settled, since its levels aren't, so these numbers are only for information. The atoms then move, by 15.2 amu^½ Å in mass-weighted distance, and give 0.99 eV to phonons, so the emission peaks at 1.06 eV. Of that relaxation, 0.10 eV is the correction for the cell's size, mostly for the ions' polarisation beyond it. The motion and its forces are only those within the cell. By the forces that set off that motion, the phonons' mean energy is 17 meV, and so the Huang–Rhys factor is 57. That makes the band 0.31 eV wide at half its height in the cold, and 0.54 eV at 300 K. The two states' parabolas cross 0.29 eV up, which is the classical barrier to capture without light. Any error in HSE06's gap passes into these energies.", "At a charge of +2 and −2 at least one starting structure didn't settle, or rearranged the whole cell, and is left out.", "These further numbers aren't settled. A state at a charge of +2 isn't counted, since the whole cell rearranged. If it is counted, then by r²SCAN+rVV10's own states, at +2, +1, 0, −1 and −2, the uncounted state at a charge of +2 misses being stable by 0.33 eV."]}, "run_times": {"this_property": ["Our DFT code, r²SCAN single point, 2 runs (6 atoms): 6 s (72 k-points) and 8 s (245 k-points) on 4 vCPUs (AMD EPYC).", "Our DFT code, r²SCAN single point with band energies, 3 runs (6 atoms): from 6 s (72 k-points, bands at 18 k-points) to 11 s (72 k-points, bands at 97 k-points) on 4 vCPUs (AMD EPYC), summing to 24 s.", "Our DFT code, HSE06 single point with band energies (6 atoms, 32 k-points, bands at 2 k-points): 6 s on 16 vCPUs (AMD EPYC).", "Our DFT code, r²SCAN DFPT Γ-point phonons, permittivity and Born charges with their ground state (6 atoms, 72 k-points, further k-points of its own for the field's response): 10 s on 16 vCPUs (AMD EPYC).", "pydefect, finite-size charge corrections, 14 runs: 1 to 3 s each on 4 vCPUs, summing to 29 s.", "Its runs, timed or not, include those on the perfect crystal, and any on an element, but not those behind its hull of competing phases."]}}